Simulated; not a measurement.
{"film": "amorphous In–Zn oxide (In:Zn = 1:3)", "defect": "two H in an oxygen vacancy", "method": "Plane-wave PAW DFT in VASP 6.6.1, with the potentials In_d, Ga_d_GW, Zn, O and H, at 450 eV, in a periodic amorphous cell of about 72 metal atoms, made self-consistent at the one k-point (¼, ¼, ¼). Each run begins with a rough one in PBEsol, which in a charged cell gives a BRMIX warning, as it starts from neutral atoms. Every run is a single point at a structure that r²SCAN relaxed in our DFT code, in a cell that a learned potential had quenched. A defect's structure is a minimum from a search about one site. It needn't be the lowest there, nor its charge the stable one. The cell has one defect for about 100 O, and a uniform background cancels any charge. Its O are matched to the perfect film's by the least movement, which also names any vacant site, and a distance from the defect is from the nearest of that site and its H. r²SCAN and LAK are meta-GGAs, and HSE06 is a screened hybrid. A hyperfine coupling, as ESR or ENDOR sees it, is between the cell's one unpaired electron and a nucleus, with the atoms at rest, scalar relativity and no spin–orbit coupling. It has an isotropic (Fermi contact) part and a dipolar one, and its principal values include both. The core's polarisation is included for O, and left out for the metals. The nuclear g-factors are 5.586 for ¹H, −0.758 for ¹⁷O, 1.231 for ¹¹⁵In, 1.344 for ⁶⁹Ga and 0.350 for ⁶⁷Zn, from PySCF's table. An atom's spin is that within its own sphere, so the atoms' spins add up to less than one, and H's small sphere holds only about 37% of a neutral H atom's. The spread is the share of the atoms over which the spin lies, by the participation ratio of their spins' sizes. The pattern's standard deviation is that in field of all the ESR lines together, resolved splittings included, from the couplings of all the cell's In, Ga and H, taken as those isotopes, over all directions, at a g of 2 and in a much greater field. It isn't one line's width, and where one nucleus gives most of it, ESR may see separate lines. In, Ga and Zn count as bonded to O within 2.65, 2.35 and 2.5 Å, and to H within 2.45, 2.2 and 2.25, and H to O within 1.3.", "film's_making": "The film is modelled by 7 cubic, periodic and stoichiometric cells of 153 atoms, with no surface and no hydrogen of their own. A learned potential cooled each from a melt, at 30 K/ps from 1,900 to 700 K, at no pressure. Most compositions were cooled more slowly, but those like this one then tend to crystallise. 3 more of this film's cells were dropped for beginning to crystallise. r²SCAN relaxed the cells to zero pressure, though a cube keeps a shear stress of about 1 GPa, and aged them: it put a vacancy (neutral, and +2) or a proton at each O, or a hydride beside each metal atom, relaxed, undid that and relaxed again, and kept any form that was over 0.04 eV lower with no O–O or metal–metal bond. A wider search can still find lower ones. A sputtered or ALD film isn't made so, and its structure may differ.", "known_errors": "Such a form is almost never the stable one, and many sites have none. In eight small radicals in r²SCAN, each element's largest principal values were on average within 3% of those of PySCF with all electrons. In another, whose spin lies in a p orbital of O, r²SCAN's isotropic part there was 50% too large, and HSE06's 4%. At a Zn with spin in its d shell, the core's term that is left out can exceed the isotropic coupling. In six defects' cells in r²SCAN, four k-points moved the largest isotropic coupling by at most 3%, though in three the gap closed, so a larger cell, which wasn't tried, might not hold the electron so. LAK's and HSE06's values are at r²SCAN's structure, and would differ at their own. No second code has repeated a film.", "lab_check": "Against the largest principal values at ten nuclei, of interstitial Zn in ZnSe, H in CaF₂, muonium in MgO and the radicals ZnH, GaO and InO, HSE06's median miss was 5%, with eight within 30%, which passes our bars of 15% and three quarters. r²SCAN's was 5%, and LAK's 6%. But the only Ga and In among them, in GaO and InO, were 46 and 68% too small in HSE06, 30 and 44% in r²SCAN, and 10 and 12% in LAK. We found no measured coupling of a vacancy, or in a film.", "series": "Hyperfine couplings: pairs of H in oxygen vacancies in amorphous In–Zn oxide (In:Zn = 1:3)", "cell": {"name": "cell 6, site 104", "atoms_with_no_defect": "In18 Zn54 O81", "side_Å": 12.46, "film's_density_g/cm³": 6.03}, "charge": "+1", "hydrogen_is": "two H on metals", "metals_about_the_vacant_site_in_the_perfect_film": "Zn4", "about_this_form": ["This form is a minimum in r²SCAN, but not in HSE06. Relaxing it in HSE06 in our DFT code led to another structure, with a move of 1.2 Å and a formation energy about 2.0 eV lower, whose highest electron lies in the conduction band. All values here, HSE06's included, are at r²SCAN's structure.", "The perfect film here is a lower form of the cell, to which the search for this defect led."], "electrons": "one fewer than O²⁻, OH⁻, H⁻ and H₂ need, as with a neutral H atom or a hole on O", "energy_over_the_mean_of_the_two_neighbouring_charges'_forms_in_HSE06_in_dft,_which_is_positive_if_this_form_is_never_the_stable_one_eV": 2.54, "spin's_spread": {"r²SCAN": 0.077, "LAK": 0.075, "HSE06": 0.045}, "atom_with_the_most_spin_in_its_sphere": {"r²SCAN": "O 100", "LAK": "O 100", "HSE06": "O 100"}, "nuclei,_which_are_any_H_and_the_atoms_with_the_most_spin_or_contact_density": [{"nucleus": "¹H of atom 153", "neighbours_(and_how_many_O_each_metal_has)": "Zn at 1.67 Å (2 O), Zn at 1.77 Å (4 O); nearest O at 2.30 and 2.66 Å", "spin_in_s,_p_and_d": {"r²SCAN": "0.096 0.001 0.000", "LAK": "0.091 0.001 0.000", "HSE06": "0.137 0.000 0.000"}, "isotropic_coupling_MHz": {"HSE06": 520}, "principal_values_MHz": {"HSE06": [518, 519, 523]}}, {"nucleus": "¹H of atom 152", "neighbours_(and_how_many_O_each_metal_has)": "Zn at 1.70 Å (2 O), Zn at 1.71 Å (3 O); nearest O at 2.91 and 2.93 Å", "spin_in_s,_p_and_d": {"r²SCAN": "0.007 0.000 0.000", "LAK": "0.006 0.000 0.000", "HSE06": "0.008 0.000 0.000"}, "isotropic_coupling_MHz": {"HSE06": 31.6}, "principal_values_MHz": {"HSE06": [29.1, 31.3, 34.5]}}, {"nucleus": "¹⁷O of atom 100", "neighbours_(and_how_many_O_each_metal_has)": "Zn at 1.93 Å (4 O), Zn at 2.02 Å (4 O), Zn at 2.04 Å (4 O), Zn at 2.20 Å (4 O); H at 2.30 Å", "from_the_defect_Å": 2.3, "in_the_perfect_film": "Zn at 1.95 Å (4 O), Zn at 2.01 Å (4 O), Zn at 2.03 Å (4 O), Zn at 2.03 Å (4 O)", "moved_from_there_Å": 1.45, "spin_in_s,_p_and_d": {"r²SCAN": "0.005 0.182 0.000", "LAK": "0.005 0.189 0.000", "HSE06": "0.006 0.254 0.000"}, "isotropic_coupling_MHz": {"HSE06": -33}, "principal_values_MHz": {"HSE06": [14, 15, -128]}}, {"nucleus": "¹⁷O of atom 102", "neighbours_(and_how_many_O_each_metal_has)": "Zn at 1.84 Å (3 O), Zn at 2.00 Å (4 O), Zn at 2.04 Å (4 O), Zn at 2.06 Å (4 O)", "from_the_defect_Å": 2.66, "in_the_perfect_film": "Zn at 1.86 Å (4 O), Zn at 1.94 Å (4 O), Zn at 2.02 Å (4 O), Zn at 2.03 Å (4 O)", "moved_from_there_Å": 0.1, "spin_in_s,_p_and_d": {"r²SCAN": "0.002 0.065 0.000", "LAK": "0.002 0.066 0.000", "HSE06": "0.003 0.065 0.000"}, "isotropic_coupling_MHz": {"HSE06": -17.0}, "principal_values_MHz": {"HSE06": [-4.3, -4.5, -42.2]}}, {"nucleus": "⁶⁷Zn of atom 44", "neighbours": "O at 1.91 and 1.94 Å; H at 1.67 and 1.70 Å; nearest metal Zn at 2.79 Å", "from_the_defect_Å": 1.67, "in_the_perfect_film": "O at 1.95, 1.96, 1.97 and 2.03 Å; nearest metal Zn at 2.99 Å", "moved_from_there_Å": 0.5, "spin_in_s,_p_and_d": {"r²SCAN": "-0.001 0.027 0.030", "LAK": "0.000 0.026 0.030", "HSE06": "0.000 0.037 0.031"}, "isotropic_coupling_MHz": {"HSE06": -7.3}, "principal_values_MHz": {"HSE06": [13.2, -16.5, -18.6]}}, {"nucleus": "⁶⁷Zn of atom 18", "neighbours": "O at 1.98, 2.00, 2.02 and 2.04 Å; H at 1.77 Å; nearest metal Zn at 3.00 Å", "from_the_defect_Å": 1.77, "in_the_perfect_film": "O at 1.95, 1.98, 2.01 and 2.02 Å; nearest metal Zn at 2.93 Å", "moved_from_there_Å": 0.23, "spin_in_s,_p_and_d": {"r²SCAN": "-0.011 -0.010 0.080", "LAK": "-0.011 -0.011 0.084", "HSE06": "-0.015 -0.013 0.075"}, "isotropic_coupling_MHz": {"HSE06": -66.1}, "principal_values_MHz": {"HSE06": [-53.1, -64.0, -81.4]}}, {"nucleus": "⁶⁷Zn of atom 53", "neighbours": "O at 1.93, 1.94, 2.00 and 2.04 Å; nearest metal Zn at 2.99 Å", "from_the_defect_Å": 4.14, "in_the_perfect_film": "O at 1.82, 1.86 and 1.91 Å; nearest metal Zn at 2.94 Å", "moved_from_there_Å": 0.45, "spin_in_s,_p_and_d": {"r²SCAN": "-0.003 0.001 0.016", "LAK": "-0.003 0.000 0.017", "HSE06": "-0.003 0.001 0.012"}, "isotropic_coupling_MHz": {"HSE06": -15.5}, "principal_values_MHz": {"HSE06": [-12.3, -15.9, -18.4]}}, {"nucleus": "¹¹⁵In of atom 5", "neighbours": "O at 2.12, 2.19, 2.20, 2.20, 2.24 and 2.33 Å; nearest metal Zn at 2.96 Å", "from_the_defect_Å": 4.71, "in_the_perfect_film": "O at 2.05, 2.09, 2.18, 2.23, 2.29 and 2.30 Å; nearest metal Zn at 2.98 Å", "moved_from_there_Å": 0.14, "spin_in_s,_p_and_d": {"r²SCAN": "-0.001 -0.001 0.000", "LAK": "-0.001 -0.001 0.000", "HSE06": "-0.001 -0.001 0.000"}, "isotropic_coupling_MHz": {"HSE06": -25.0}, "principal_values_MHz": {"HSE06": [-24.3, -25.2, -25.6]}}, {"nucleus": "⁶⁷Zn of atom 56", "neighbours": "O at 1.93, 1.93, 2.00 and 2.00 Å; nearest metal Zn at 2.82 Å", "from_the_defect_Å": 2.71, "in_the_perfect_film": "O at 1.95, 1.95, 1.98 and 1.99 Å; nearest metal Zn at 2.81 Å", "moved_from_there_Å": 0.15, "spin_in_s,_p_and_d": {"r²SCAN": "-0.002 -0.002 0.004", "LAK": "-0.002 -0.002 0.004", "HSE06": "-0.002 -0.003 0.003"}, "isotropic_coupling_MHz": {"HSE06": -9.8}, "principal_values_MHz": {"HSE06": [-9.4, -9.5, -10.6]}}], "ESR_pattern's_standard_deviation_mT": {"whole": {"r²SCAN": 7.9, "LAK": 7.7, "HSE06": 9.9}, "without_the_nucleus_that_adds_most": {"r²SCAN": 4.3, "LAK": 4.6, "HSE06": 3.5}}, "run_times": ["r²SCAN single point with spin, and hyperfine couplings, in VASP (154 atoms): 2,226 s on 16 vCPUs (AMD EPYC).", "LAK single point with spin, and hyperfine couplings, in VASP (154 atoms): 3,049 s on 16 vCPUs (AMD EPYC).", "HSE06 single point with spin, and hyperfine couplings, in VASP (154 atoms): 2,514 s on 32 vCPUs (AMD EPYC)."]}